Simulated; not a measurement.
{"material": "amorphous Sr₀.₉Al₀.₁O₁.₀₅ on GaN", "family": "amorphous insulators on GaN and silicon carbide", "design": {"channel": "GaN", "host": "Sr", "guest": "Al", "share": 0.1, "nitrogen": 0}, "what": "one cell of amorphous Sr₀.₉Al₀.₁O₁.₀₅", "formula": "Al6Sr49O58", "method": "Quenched from the melt with the learned potential PET-MAD, which also gave the vibrations, and relaxed with its cell in r²SCAN (our DFT code). The gap with vibrations is from one snapshot, so its difference from the gap at rest is noisy. A gap is at Γ. It passes over one filled level for every 20 anions, and up to as many empty ones that are spread over fewer than ten atoms. Our DFT code is version 0.2.0, and VASP is version 6.6.1, in our patched build r10. PET-MAD gives forces in two ways, as the gradient of its energy and by a quicker direct prediction, which needn't agree with it. This cell was quenched with the gradient, and the glasses in the method's own check against measurements with the direct forces. The optical permittivity is from r²SCAN in VASP.", "check_against_measurements": {"summary": "Barriers for holes were compared with 18 photoemission values from three groups, mostly of simple oxides on GaN. A change of insulator within one group's values was 0.63 eV off, against 1.03 eV for predicting no change, but among the metal oxides alone it was hardly better than predicting no change. Barriers for electrons failed the same check (1.6 eV off, no better than no change), and oxynitrides, the interface's own dipole and the other properties are unchecked.", "properties": {"barrier for holes": {"bar": "missed, with an error in a change of 0.63 eV, where 0.5 was allowed and predicting no change gives 1.03", "least_change_taken_as_resolved": "0.65 eV"}}, "failed": {"barrier for electrons": "an error in a change of 1.63 eV, against a bar of 0.50 and 1.60 for predicting no change"}}, "known_limit": "Against 12 measured cases on GaN and SiC, ten of this method's conduction edges were within about 0.8 eV, as often high as low. MgO's was about 3 eV too low, and that of an oxide of Al and Ti 1.5 eV too high. So a change in the barrier for electrons between insulators was no better than predicting none.", "caveats": ["By our own rule, a cell is partly crystallised if its cations' strongest Bragg peak is over half a perfect crystal's. Glassy ones have 0.15 to 0.4 of it, and some lie between.", "The hybrid's gaps of these glasses can miss those of real films by about 2 eV either way. Silica's is 9.9 eV against a measured 8.9 (Afanas'ev and Stesmans, 2000), and MgO's barriers on GaN are 2.3 eV for holes and 0.1 for electrons, against a measured 1.2 and 2.8 (Supardan and colleagues, 2019)."], "quench_ps": 13.8, "partly_crystallised": false, "density_g_cm3": 4.175, "optical_permittivity_zz": 3.232, "gap_ev": {"r2scan": 2.44, "hse06": 3.364, "dielectric_dependent_pbe0": 4.575, "dielectric_dependent_pbe0_with_vibrations": 4.556}, "cations": {"Al": {"anions_around": 4.0, "median_bond_angstrom": 1.78}, "Sr": {"anions_around": 5.265, "median_bond_angstrom": 2.514}}, "largest_force_left_ev_angstrom": 0.02, "structure_from_learned_potential": {"lattice_angstrom": [[12.91, 0.0, 0.0], [0.0, 12.91, 0.0], [0.0, 0.0, 12.91]], "sites_fractional": [["O", 0.9638, 0.1375, 0.2366], ["O", 0.2915, 0.5221, 0.8189], ["Sr", 0.8946, 0.2478, 0.8526], ["O", 0.511, 0.2736, 0.9107], ["Sr", 0.1672, 0.8932, 0.0775], ["Sr", 0.6224, 0.1004, 0.9227], ["Sr", 0.3473, 0.7613, 0.9247], ["Sr", 0.9675, 0.4942, 0.2358], ["O", 0.7866, 0.07, 0.8423], ["Sr", 0.6048, 0.9734, 0.1744], ["O", 0.663, 0.3635, 0.5128], ["Sr", 0.1985, 0.6402, 0.1908], ["Sr", 0.9862, 0.7227, 0.9678], ["O", 0.0174, 0.8144, 0.7426], ["O", 0.0389, 0.1341, 0.9088], ["Sr", 0.4458, 0.6099, 0.7399], ["Al", 0.2609, 0.3583, 0.1292], ["O", 0.0109, 0.6343, 0.1286], ["O", 0.28, 0.3218, 0.4755], ["Sr", 0.8242, 0.9829, 0.4534], ["O", 0.563, 0.4609, 0.0916], ["Sr", 0.1693, 0.5231, 0.9605], ["Sr", 0.8183, 0.2536, 0.1711], ["Sr", 0.1936, 0.2037, 0.8246], ["O", 0.8228, 0.4371, 0.8216], ["O", 0.1662, 0.0494, 0.6856], ["Sr", 0.6401, 0.6559, 0.0193], ["Sr", 0.4334, 0.512, 0.2296], ["O", 0.132, 0.3724, 0.1689], ["O", 0.3367, 0.3182, 0.2453], ["O", 0.2638, 0.031, 0.4052], ["O", 0.8058, 0.6682, 0.941], ["O", 0.2619, 0.2742, 0.02], ["Sr", 0.0874, 0.9626, 0.846], ["O", 0.4802, 0.0892, 0.1071], ["O", 0.6365, 0.787, 0.1593], ["O", 0.8895, 0.5512, 0.5874], ["O", 0.61, 0.5473, 0.2843], ["O", 0.4487, 0.0808, 0.8385], ["Sr", 0.5808, 0.5396, 0.4808], ["Sr", 0.541, 0.2641, 0.0986], ["Sr", 0.8448, 0.8989, 0.7565], ["Sr", 0.4342, 0.4575, 0.9442], ["Sr", 0.3599, 0.0977, 0.2555], ["O", 0.3247, 0.7705, 0.7363], ["O", 0.2219, 0.7637, 0.5353], ["Sr", 0.8755, 0.4897, 0.9878], ["O", 0.663, 0.7216, 0.4318], ["Sr", 0.8838, 0.0492, 0.0127], ["O", 0.1966, 0.7067, 0.0027], ["Sr", 0.0797, 0.2103, 0.0854], ["Sr", 0.8293, 0.7126, 0.5101], ["Sr", 0.6499, 0.2331, 0.3903], ["O", 0.1484, 0.5391, 0.6066], ["O", 0.473, 0.9372, 0.3112], ["O", 0.9445, 0.3353, 0.3435], ["O", 0.2625, 0.9417, 0.9166], ["Sr", 0.1365, 0.3555, 0.3558], ["Al", 0.9477, 0.1991, 0.3598], ["O", 0.994, 0.9051, 0.009], ["Sr", 0.7341, 0.1219, 0.6516], ["Sr", 0.6849, 0.3784, 0.7175], ["O", 0.1414, 0.5408, 0.3489], ["Sr", 0.2531, 0.4061, 0.6711], ["O", 0.1507, 0.8302, 0.2534], ["O", 0.8529, 0.2745, 0.6577], ["O", 0.9042, 0.6303, 0.3515], ["Sr", 0.3357, 0.9703, 0.7429], ["O", 0.3576, 0.6717, 0.2997], ["O", 0.716, 0.1114, 0.0875], ["O", 0.5309, 0.4723, 0.6644], ["Sr", 0.8283, 0.6265, 0.7658], ["Sr", 0.068, 0.8994, 0.5818], ["O", 0.9576, 0.8489, 0.434], ["O", 0.4057, 0.898, 0.5783], ["Al", 0.657, 0.4555, 0.1929], ["O", 0.8273, 0.1672, 0.4158], ["O", 0.0585, 0.1683, 0.4379], ["O", 0.4359, 0.4419, 0.4081], ["Sr", 0.979, 0.7749, 0.2589], ["Sr", 0.7487, 0.6621, 0.2599], ["Al", 0.3784, 0.3225, 0.3792], ["Sr", 0.049, 0.626, 0.48], ["Al", 0.3433, 0.7783, 0.6], ["Sr", 0.998, 0.1656, 0.6209], ["Sr", 0.3378, 0.0953, 0.999], ["O", 0.6556, 0.325, 0.2336], ["O", 0.4912, 0.6402, 0.917], ["O", 0.7809, 0.4972, 0.1568], ["Sr", 0.5253, 0.7561, 0.3059], ["Sr", 0.4741, 0.028, 0.4692], ["O", 0.4342, 0.6829, 0.5588], ["O", 0.1037, 0.3009, 0.7094], ["Sr", 0.1535, 0.6693, 0.7395], ["O", 0.3091, 0.4808, 0.0916], ["O", 0.2076, 0.0646, 0.1522], ["Sr", 0.2309, 0.1509, 0.535], ["Sr", 0.4838, 0.3184, 0.5815], ["Al", 0.4699, 0.2093, 0.7946], ["Sr", 0.297, 0.5772, 0.4575], ["O", 0.9146, 0.3014, 0.028], ["O", 0.65, 0.0052, 0.5219], ["Sr", 0.5952, 0.8221, 0.5752], ["Sr", 0.105, 0.0229, 0.3048], ["O", 0.3606, 0.2486, 0.7205], ["O", 0.0236, 0.5692, 0.8514], ["Sr", 0.9896, 0.4488, 0.71], ["Sr", 0.2923, 0.8456, 0.3714], ["Sr", 0.8431, 0.386, 0.4991], ["O", 0.4568, 0.2118, 0.4048], ["O", 0.5811, 0.2137, 0.7124], ["O", 0.7446, 0.7725, 0.6711], ["O", 0.9006, 0.0071, 0.6182]]}, "structure_after_r2scan": {"lattice_angstrom": [[13.047, 0.038, -0.039], [0.038, 12.695, -0.04], [-0.039, -0.04, 12.926]], "sites_fractional": [["O", 0.9658, 0.136, 0.2336], ["O", 0.2923, 0.5176, 0.8181], ["Sr", 0.8852, 0.2473, 0.8528], ["O", 0.4938, 0.263, 0.915], ["Sr", 0.1696, 0.8987, 0.0763], ["Sr", 0.623, 0.0864, 0.9211], ["Sr", 0.3476, 0.7676, 0.9246], ["Sr", 0.9699, 0.4955, 0.2364], ["O", 0.7862, 0.0683, 0.844], ["Sr", 0.6054, 0.9741, 0.1789], ["O", 0.6632, 0.362, 0.5134], ["Sr", 0.1989, 0.6398, 0.1896], ["Sr", 0.9885, 0.7242, 0.9709], ["O", 0.0153, 0.8104, 0.7446], ["O", 0.0344, 0.138, 0.9024], ["Sr", 0.4436, 0.6086, 0.7417], ["Al", 0.2569, 0.3611, 0.1303], ["O", 0.0123, 0.6391, 0.1319], ["O", 0.2815, 0.3247, 0.4765], ["Sr", 0.8228, 0.9812, 0.4556], ["O", 0.5662, 0.4567, 0.0902], ["Sr", 0.1719, 0.5192, 0.9592], ["Sr", 0.822, 0.2605, 0.1768], ["Sr", 0.1882, 0.2026, 0.8219], ["O", 0.8205, 0.4384, 0.8242], ["O", 0.1588, 0.0467, 0.6841], ["Sr", 0.6414, 0.655, 0.0182], ["Sr", 0.4353, 0.509, 0.2282], ["O", 0.1291, 0.3773, 0.1687], ["O", 0.3287, 0.3191, 0.248], ["O", 0.2683, 0.0361, 0.4029], ["O", 0.8078, 0.6713, 0.9431], ["O", 0.253, 0.2822, 0.0156], ["Sr", 0.0857, 0.9627, 0.8463], ["O", 0.4814, 0.0876, 0.107], ["O", 0.6389, 0.7875, 0.16], ["O", 0.8869, 0.5475, 0.5901], ["O", 0.6093, 0.5518, 0.282], ["O", 0.4605, 0.0669, 0.8336], ["Sr", 0.5777, 0.5397, 0.481], ["Sr", 0.5621, 0.2557, 0.0934], ["Sr", 0.8452, 0.8969, 0.7602], ["Sr", 0.4315, 0.453, 0.9482], ["Sr", 0.3622, 0.1019, 0.253], ["O", 0.323, 0.7715, 0.7362], ["O", 0.222, 0.7631, 0.534], ["Sr", 0.8772, 0.4906, 0.9894], ["O", 0.6633, 0.7255, 0.433], ["Sr", 0.8851, 0.0557, 0.0172], ["O", 0.1953, 0.7097, 0.9964], ["Sr", 0.0793, 0.2129, 0.0811], ["Sr", 0.8277, 0.7104, 0.5126], ["Sr", 0.6499, 0.2275, 0.3915], ["O", 0.1434, 0.5372, 0.6118], ["O", 0.4723, 0.9364, 0.3101], ["O", 0.9471, 0.3349, 0.3425], ["O", 0.2606, 0.9527, 0.9145], ["Sr", 0.1378, 0.3549, 0.355], ["Al", 0.9497, 0.1966, 0.358], ["O", 0.9969, 0.9107, 0.0105], ["Sr", 0.7331, 0.1213, 0.6542], ["Sr", 0.6882, 0.3834, 0.7102], ["O", 0.1403, 0.5444, 0.3495], ["Sr", 0.2549, 0.4045, 0.6667], ["O", 0.1528, 0.8352, 0.2529], ["O", 0.8534, 0.2753, 0.6573], ["O", 0.9039, 0.6283, 0.3542], ["Sr", 0.3332, 0.9744, 0.7401], ["O", 0.3576, 0.6708, 0.2986], ["O", 0.7133, 0.1169, 0.0886], ["O", 0.5291, 0.4715, 0.6621], ["Sr", 0.8329, 0.6272, 0.7688], ["Sr", 0.0664, 0.8966, 0.584], ["O", 0.9557, 0.8446, 0.4397], ["O", 0.4031, 0.899, 0.5769], ["Al", 0.6576, 0.456, 0.1938], ["O", 0.8293, 0.166, 0.4107], ["O", 0.0582, 0.1654, 0.4376], ["O", 0.4355, 0.4443, 0.4065], ["Sr", 0.9834, 0.7755, 0.2643], ["Sr", 0.7509, 0.6633, 0.2612], ["Al", 0.3774, 0.3236, 0.3796], ["Sr", 0.0489, 0.6263, 0.4832], ["Al", 0.3418, 0.7779, 0.5999], ["Sr", 0.9963, 0.1633, 0.6198], ["Sr", 0.3449, 0.1078, 0.9938], ["O", 0.6582, 0.3254, 0.2388], ["O", 0.4893, 0.6427, 0.9187], ["O", 0.7815, 0.4951, 0.1585], ["Sr", 0.5263, 0.7527, 0.3045], ["Sr", 0.4709, 0.0294, 0.4682], ["O", 0.4321, 0.6808, 0.5593], ["O", 0.1089, 0.298, 0.6973], ["Sr", 0.154, 0.6677, 0.746], ["O", 0.3078, 0.4842, 0.0945], ["O", 0.2107, 0.0721, 0.1492], ["Sr", 0.2291, 0.1527, 0.5386], ["Sr", 0.4854, 0.3136, 0.5824], ["Al", 0.4708, 0.2001, 0.7931], ["Sr", 0.2971, 0.5774, 0.4552], ["O", 0.912, 0.2987, 0.0285], ["O", 0.6487, 0.0117, 0.5192], ["Sr", 0.5939, 0.8249, 0.5764], ["Sr", 0.1119, 0.0272, 0.3012], ["O", 0.3605, 0.2294, 0.7146], ["O", 0.0237, 0.5647, 0.8554], ["Sr", 0.9906, 0.4449, 0.7095], ["Sr", 0.2944, 0.847, 0.3723], ["Sr", 0.8427, 0.3848, 0.4948], ["O", 0.4582, 0.2132, 0.4029], ["O", 0.584, 0.2175, 0.7188], ["O", 0.7421, 0.7726, 0.6724], ["O", 0.8957, 0.0054, 0.6208]]}, "run_times": ["r²SCAN and HSE06 on the channel's crystal in our DFT code (4 atoms): 11 s on 16 vCPUs (Intel Xeon).", "melt and quench of the insulator on the channel with PET-MAD, 10 runs (290 atoms): 685 to 2,175 s each on 16 vCPUs (AMD EPYC, Intel Xeon).", "r²SCAN relaxation of the stack in our DFT code, 10 runs (380 atoms): 711 to 2,630 s each on 16 vCPUs (Intel Xeon).", "melt, quench and vibrations of the glass with PET-MAD, on its energy's gradient, 6 runs (113 atoms): 4,187 to 4,256 s each on 4 vCPUs (AMD EPYC).", "r²SCAN relaxation of the glass in our DFT code, 6 runs (113 atoms): 149 to 2,155 s each on 16 vCPUs (AMD EPYC, Intel Xeon).", "levels of the glass in our DFT code, once with HSE06 and twice with dielectric-dependent PBE0, 6 runs (113 atoms): 319 to 690 s each on 16 vCPUs (AMD EPYC, Intel Xeon)."]}